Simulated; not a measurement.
{"formula": "BiMg2AlO6", "space_group": "R3", "property": "Seebeck coefficient against doping and temperature", "of": {"carriers": "electrons"}, "method": {"name": "Boltzmann equation at a constant relaxation time, on HSE06's bands with spin–orbit coupling, as our own script fitted them to its levels and r²SCAN's", "program": "The DFT code and BoltzTraP2 26.3.1", "known_error": "In our only tests with gaps over 1 eV in r²SCAN, on three oxides and TiCoSb, whose gaps reach 2.2 eV, it fell short of all 14 measured coefficients, typically by a third."}, "notes": ["BoltzTraP2 interpolated the bands from 203 k-points that symmetry leaves distinct, and misses further points near the edges by about 2 meV.", "Each mass is that of one parabolic band with as many electrons and the same conductivity or Seebeck coefficient.", "The values without an axis are for grains of all orientations side by side.", "While one sign of carrier conducts, the coefficient depends on how the relaxation time changes with energy, and not on its length. The second set of values has scattering in proportion to the density of states, which in doped crystals missed measurements by more, nearly always falling short, and sometimes had the wrong sign.", "The highest power factor is sought among the dopings of 10¹⁷ to 10²¹ per cm³ that give the coefficient the carriers' own sign, and leave the Fermi level within 0.5 eV of the gap.", "Doping only moves the Fermi level in the static crystal's bands, which is crude at 10²¹ per cm³. Phonon drag and polarons are left out, and whether the crystal can be so doped or so heated isn't calculated.", "The remaining notes are on the crystal's structure and ground state.", "The gap in r²SCAN is typically 20 to 30% too narrow, by our tests."], "caution": "Some of these results are doubtful; see the notes after them.", "values": {"net_doping_per_cm3": [1e+18, 1e+19, 1e+20, 1e+21], "seebeck_coefficient_microvolt_per_K": {"300 K": [-390, -201, -64, null], "600 K": [-482, -287, -118, null], "900 K": [-538, -342, -161, null]}, "seebeck_coefficient_with_scattering_by_density_of_states_microvolt_per_K": {"300 K": [-337, -154, -34, null], "600 K": [-426, -233, -71, null], "900 K": [-478, -282, -104, null]}, "seebeck_coefficient_by_axis_microvolt_per_K": {"a": {"300 K": [-389, -200, -63, null], "600 K": [-481, -286, -117, null], "900 K": [-537, -340, -159, null]}, "c": {"300 K": [-390, -201, -65, null], "600 K": [-484, -289, -120, null], "900 K": [-542, -345, -165, null]}}, "conductivity_over_relaxation_time_1e18_per_ohm_m_s": {"300 K": [0.06, 0.59, 5.2, null], "600 K": [0.056, 0.55, 5.0, null], "900 K": [0.051, 0.5, 4.6, null]}, "conductivity_over_relaxation_time_by_axis_1e18_per_ohm_m_s": {"a": {"300 K": [0.058, 0.57, 5.0, null], "600 K": [0.053, 0.52, 4.7, null], "900 K": [0.048, 0.48, 4.4, null]}, "c": {"300 K": [0.065, 0.64, 5.8, null], "600 K": [0.061, 0.6, 5.5, null], "900 K": [0.056, 0.56, 5.2, null]}}, "fermi_level_above_the_conduction_band_bottom_eV": {"300 K": [-0.05, 0.02, 0.16, null], "600 K": [-0.16, -0.04, 0.14, null], "900 K": [-0.29, -0.11, 0.11, null]}, "conductivity_mass_in_electron_masses": {"300 K": [0.47, 0.48, 0.54, null], "600 K": [0.51, 0.51, 0.56, null], "900 K": [0.55, 0.56, 0.61, null]}, "seebeck_mass_in_electron_masses": {"300 K": [0.45, 0.45, 0.47, null], "600 K": [0.46, 0.46, 0.48, null], "900 K": [0.47, 0.47, 0.49, null]}, "highest_power_factor_over_relaxation_time_1e10_W_per_m_K2_s": {"300 K": 2.6, "600 K": 7.1, "900 K": 12}, "doping_at_that_power_factor_per_cm3": {"300 K": 2e+19, "600 K": 7e+19, "900 K": 1e+20}, "seebeck_coefficient_at_that_power_factor_microvolt_per_K": {"300 K": -138, "600 K": -140, "900 K": -146}, "gap_of_these_bands_eV": 3.08}, "structure": {"cell": {"a": 5.16, "c": 13.778}, "sites": [["Bi", "3a", 0, 0, 0], ["Mg", "3a", 0, 0, 0.2084], ["Mg", "3a", 0, 0, 0.7125], ["Al", "3a", 0, 0, 0.5014], ["O", "9b", 0.0078, 0.641, 0.7715], ["O", "9b", 0.0443, 0.3807, 0.2651]], "relaxed_in": "r²SCAN", "starting_structure": "a calculated one from the Alexandria database"}, "ground_state": {"method": "r²SCAN", "program": "dft", "energy_above_hull_meV_per_atom": 50, "magnetic_order": "none"}, "notes_on_the_results": {"notes": ["The bands are r²SCAN's, corrected by a fit to HSE06's own levels at 53 k-points. Near the edges the fit misses a point that is left out of it by about 6 meV, on average.", "The bands have a gap of 3.08 eV, against a gap of 2.15 eV in r²SCAN with spin–orbit coupling.", "Within 0.3 eV of their bottom, the conduction bands have minima at Γ (one valley).", "A null Seebeck coefficient at one doping is where the Fermi level would lie over 0.5 eV beyond the gap, which wasn't calculated."]}, "run_times": {"this_property": ["r²SCAN+SOC single point with band energies, 5 runs (10 atoms, 98 k-points): from 8 s (bands at 10 k-points) to 16 s (bands at 125 k-points) on 16 vCPUs (Intel Xeon), summing to 59 s.", "Gaussian-process model of a hybrid's correction to the bands, 3 runs: 1 to 2 s each on 4 vCPUs (AMD EPYC), summing to 4 s.", "HSE06+SOC single point with band energies, 2 runs (10 atoms, 50 k-points, light settings): 51 s (bands at 19 k-points) and 2.5 min (bands at 24 k-points) on 16 vCPUs.", "BoltzTraP2, band interpolation and Boltzmann transport (10 atoms, 20 bands, 203 irreducible k-points): 11 s on 4 vCPUs (AMD EPYC).", "BoltzTraP2, band interpolation and search for valleys (10 atoms, 20 bands, 203 irreducible k-points): 4 s on 4 vCPUs (AMD EPYC).", "Together these used 70 vCPU-minutes."]}}